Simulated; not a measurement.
{"formula": "BiPO4", "space_group": "P2_1/c", "property": "point defect", "of": {"defect": "interstitial Bi"}, "method": {"name": "r²SCAN supercell at one k-point, searched from several starting structures in PBEsol, corrected for its size, and set against HSE06's band edges", "program": "VASP 6.6.1, with our DFT code for the band edges and the permittivity, and pydefect 0.10.1 for the correction"}, "notes": ["Charges from +3 to −3 were calculated, in a supercell of 72 atoms whose images lie 9.5 Å apart. There, at one mean-value k-point, away from Γ, VASP relaxed 23 defect structures with PBEsol, and then, with r²SCAN, the best at each charge that the defect held. A relaxation stops, often at its first step in the second functional, once it is predicted to gain under 4 meV more in the first or 8 meV in the second, and that gain is counted. One that runs out of steps may have up to 50 meV left. The size correction (after Kumagai and Oba) uses a static permittivity of 21 to 72 by axis.", "The band edges are HSE06's, by our DFT code, 5.3 eV apart. Aligned by the mean electrostatic potential, HSE06's valence-band top lies 0.70 eV below r²SCAN's, and its conduction-band bottom 0.23 eV above r²SCAN's, whose gap is 4.40 eV with the supercell's settings. These values leave out spin–orbit coupling, which narrows the ground state's gap by 0.70 eV. Unless it is said below, a deep level stays put while those edges move, so its depth changes by that edge's shift.", "Each charge's spin was chosen at a k-point that splits degenerate levels, and in PBEsol unless another came close there, so a higher one may be the true one. Only its likeliest places were calculated, so a lower one may have been missed. Only the nearest neighbours are listed, so longer bonds may be left out.", "The remaining notes are on the crystal's structure and ground state.", "With spin–orbit coupling a gap in r²SCAN is usually too narrow, so it needn't be nearer the real one than the gap without."], "caution": "Some of these results are doubtful; see the notes after them.", "values": {"stable_charges": null, "transition_levels": null, "formation_energy_with_fermi_level_at_valence_band_top_eV": null, "formation_energy_with_fermi_level_in_mid_gap_eV": null}, "structure": {"cell": {"a": 6.486, "b": 6.966, "c": 8.172, "beta": 126.43}, "sites": [["Bi", "4e", 0.1979, 0.1429, 0.2858], ["P", "4e", 0.315, 0.6623, 0.2018], ["O", "4e", 0.1418, 0.6577, 0.6233], ["O", "4e", 0.1814, 0.5067, 0.2393], ["O", "4e", 0.3542, 0.6014, 0.0376], ["O", "4e", 0.4072, 0.2042, 0.1155]], "relaxed_in": "r²SCAN", "starting_structure": "a calculated one from the Materials Project"}, "ground_state": {"method": "r²SCAN", "program": "our DFT code", "energy_above_hull_meV_per_atom": 0, "magnetic_order": "none"}, "notes_on_the_results": {"notes": ["The defect's levels aren't settled, since at a charge of −2 the whole cell rearranged. Started from the same rearrangement, the perfect supercell gains nothing that matters in PBEsol, so the rearrangement is the defect's own, and reaches too far for this cell.", "The study goes on without counting those runs of the defect, so none of the numbers below is settled. That leaves no calculated state at a charge of −2, though one there may be stable. It may lie far lower, so any formation energy below may be far too high, and any charge beyond those that were calculated is a guess. As the Fermi level rises through the gap, the defect's charge goes from +3 to +1, then −3. (+3/+1) lies 3.46 eV above the valence-band top and 1.86 eV below the conduction-band bottom. It takes more than one electron at once (negative U), and there the charge +2 lies 0.41 eV higher. (+1/−3) isn't settled: at a charge of −2, a state that holds its hole may be missing. Whatever that state's energy, the charges −1 and −3 cross 4.12 eV above the valence-band top and 1.21 eV below the conduction-band bottom. The charge of +1 may not be stable at all, since the state at a charge of −2 may lie lower.", "At a charge of +3, it has 6 O at 2.26 to 2.51 Å. At a charge of +1, it has 4 O at 2.24 to 2.56 Å, and one Bi atom has moved 1.2 Å away from it. At a charge of −3, it has 8 O at 2.73 to 3.25 Å, 4 Bi at 2.92 to 3.04 Å and 3 P at 3.16 to 3.27 Å, and 2 O atoms have moved 1.0 to 1.2 Å away from it.", "Formation energy, not settled: 2.80 eV with the Fermi level in mid-gap (−5.20 eV at the valence-band top and 2.47 eV at the conduction-band bottom), under the conditions of growth that favour the defect most, with a chemical potential, counted from the element at 0 K, of 0.00 eV for Bi, in equilibrium with elemental Bi. Under the conditions that favour it least, it costs 2.95 eV more. Where the energy is below zero, the defect would form until it had moved the Fermi level.", "At a charge of +1 the defect can capture a hole from the valence-band top, which frees 3.05 eV. Its luminescence isn't settled, since its levels aren't, so these numbers are only for information. The atoms then move, by 9.2 amu^½ Å in mass-weighted distance, and give 1.03 eV to phonons, so the emission peaks at 2.02 eV. Of that relaxation, 0.43 eV is the correction for the cell's size, mostly for the ions' polarisation beyond it. The motion and its forces are only those within the cell. By the forces that set off that motion, the phonons' mean energy is 49 meV, and so the Huang–Rhys factor is 21. That makes the band 0.53 eV wide at half its height in the cold, and 0.62 eV at 300 K. The two states' parabolas cross 0.98 eV up, which is the classical barrier to capture without light. Any error in HSE06's gap passes into these energies. This capture is at the level (+2/+1), 3.05 eV above the valence-band top and 2.28 eV below the conduction-band bottom. That isn't among the levels above, since the state at a charge of +2 misses being stable by 0.41 eV where it comes nearest. In that state, with one unpaired electron and 66% of the atoms' spin on two Bi, it has 5 O at 2.23 to 2.58 Å, and one Bi atom has moved 0.8 Å away from it.", "At a charge of −3 at least one starting structure didn't settle, or rearranged the whole cell, and is left out. The search stops at a charge of +3, though the defect has more electrons to lose. So a level may be missing, and the formation energy too high where the Fermi level is low.", "These further numbers aren't settled. A state at a charge of −2 isn't counted, since the whole cell rearranged. If it is counted, then by r²SCAN's own states, at +3, +2, +1, 0, −1, −2 and −3, the metastable (−2/−3) lies 1.45 eV below the conduction-band bottom, (+1/−3) lies 1.15 eV below the conduction-band bottom and the uncounted state at a charge of −2 misses being stable by 0.30 eV.", "The remaining notes are on the crystal's structure and ground state.", "Without spin–orbit coupling, a wide gap in r²SCAN of an oxide of Bi is typically within about 10% of the measured edge of absorption."], "on_the_method": {"known_error": "This sort of defect wasn't checked systematically, but donors' levels deeper than 0.1 eV were 0.4 eV from measured ones on average, and anion vacancies' 0.6 eV; formation energies were 0.5 eV off for Schottky and Frenkel pairs, nearly all in halides, and a like calculation of neutral oxygen vacancies was 0.8 eV off."}}, "run_times": {"this_property": ["Our DFT code, r²SCAN single point (24 atoms, 36 k-points): 11 s on 4 vCPUs (AMD EPYC).", "Our DFT code, HSE06 single point with band energies (24 atoms, 3×3×3 k-mesh, bands at 4 k-points): 81 s on 16 vCPUs (Intel Xeon).", "Our DFT code, r²SCAN single point with band energies (24 atoms, 72 k-points, bands at 4 k-points): 9 s on 16 vCPUs (Intel Xeon).", "Our DFT code, r²SCAN DFPT Γ-point phonons, permittivity and Born charges with their ground state (24 atoms, 36 k-points, further k-points of its own for the field's response): 58 s on 16 vCPUs (AMD EPYC).", "pydefect, finite-size charge corrections, 30 runs: 2 to 7 s each on 4 vCPUs, summing to 92 s.", "Its runs, timed or not, include those on the perfect crystal, and any on an element, but not those behind its hull of competing phases."]}}